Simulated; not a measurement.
{"title": "Selective deposition: binding and first reactions of Ru(tmm)(CO)₃ [tricarbonyl(trimethylenemethane)ruthenium] on bare Ta(110)", "notation": "A star marks what is bound to the surface. tmm is trimethylenemethane and CO is carbonyl.", "series": [{"series": "Selective deposition: Ru(tmm)(CO)₃ [tricarbonyl(trimethylenemethane)ruthenium] on each surface", "what_changes": "the surface"}, {"series": "Selective deposition: each precursor on bare Ta(110)", "what_changes": "the precursor"}], "method": {"slab": "The slab was cut from the bulk crystal, with 4 atomic layers. The lowest 2 are held at the bulk's places. For this record DFT relaxed all but the 32 held atoms of the slab's 64 (Ta₆₄), in a periodic cell of 11.41 by 11.41 Å at 109° (1.23 nm²) that is 27.5 Å high.", "dft": "Plane-wave PAW DFT, with a cutoff of 540 eV (around which the plane waves fade out), a 3×3 mesh of k-points shifted from Γ by 0.5 and 0.5 of a step, Gaussian smearing of 0.2 eV and a dipole correction. Each gas is one molecule in a box, at the same cutoff. Structures were converged on r²SCAN+rVV10's own forces, to 0.03 eV/Å unless a doubt says otherwise, by our optimiser, in which a learned potential only chooses the next point. Each energy is then a single point with a search for lower electronic states, magnetic ones included. The values in optB88-vdW, rev-vdW-DF2 and RPBE are such single points on r²SCAN+rVV10's structures, and not those methods' own minima or saddles. RPBE has no dispersion term, so can put a state that dispersion binds, as it does a large adsorbed molecule, far too high. The values on a finer k-mesh are single points on the same structures.", "search_for_poses": "Poses of the whole molecule were proposed by the learned potential PET-MAD-S 1.6.0 and another learned potential, from 240 starts and by brief heating. DFT relaxed 6 of the lowest. The bound state is the lowest that stayed whole, of those and of the reactions' own starts, and a lower one may exist.", "search_for_reactions": "The sorts of reaction were chosen by rule, from the molecule's groups and the face's sites. Each was searched with the potential PET-MAD (PET-MAD-S 1.6, learned from r²SCAN without spin), with D3(BJ) added, from many docked starts at a few sites of each kind and from the lowest poses, by climbing from half-made bonds and by driving them. DFT followed the likeliest paths of the likeliest sorts, going by their tops and by how firmly their products are held. A product is its own path's, and a lower one may lie at another site. A saddle has a negative curvature in DFT, and was followed down on both sides. No barrier was searched for between the gas, the bound state and a path's own start. A lower path, or another reaction altogether, may exist.", "warnings": "The optimiser's points go through the program's interface for dynamics, which can warn of a trajectory's energy whenever the search jumps to an unrelated structure. A real change of electronic state at a given structure shows against its single point, and is then listed as a doubt.", "states": "All of these are r²SCAN+rVV10's, unless a key names another method. An atom's number is its place in the cell, and a bonded neighbour is any atom within about 1.3 times the sum of the covalent radii, which at a saddle can be a mere contact. Energies count from the surface before the step, with any arriving gas far away. An imaginary wavenumber is from DFT's curvature along a direction that the optimiser's model gave, so its size is a lower limit. Where a molecule has no bound empty level, its LUMO is a state of its box. A d band's centre is taken from 10 eV below the Fermi level to 5 eV above. The dipole is the whole cell's, and is positive where its positive end is on top. Lists of vibrations hold the other atoms still, and so can give a smaller imaginary one. Positions are those of the molecule and the atoms that hold it, with the vacuum along +z."}, "known_errors": ["This method's transition states missed our check against measurements: r²SCAN+rVV10 put 18 of 19, mostly of small molecules on silicon and metals, lower against the gas than experiments do, and was off by 0.38 eV on average (76% of their mean size, or 3.7 decades in a rate at 250 °C), and rev-vdW-DF2 by 0.30 eV (59%). A second check judged r²SCAN+rVV10's mean errors by pass marks that we fixed beforehand. Its measurements are mostly of small molecules, and its desorptions mostly of weakly bound ones, near 200 K. The 55 free-energy barriers to desorption from metals were 22% off, mostly too high, which passes, but is no better than guessing one value for all (rev-vdW-DF2 was 30% off, mostly too low, and misses). Without Au and Ag r²SCAN+rVV10's error is 32%, which would miss. The 31 on bare oxides and graphite were 18% off, which passes (rev-vdW-DF2 was 29% off, and misses). The 20 prefactors of desorption were 1.5 decades off, mostly too high, which only just passes, but is no better than guessing one value for all. The 16 free-energy barriers to a first reaction on metals were 26% off, mostly too low, which misses (rev-vdW-DF2 was 26% off, mostly too low, and misses). The 14 free-energy barriers to a layer's decomposition on metals were 51% off, mostly too high, which misses, and is no better than guessing one value for all (rev-vdW-DF2 was 50% off, and misses). The worst was four times too high, in a perfect layer that left its fragments no free site, and 3 more layers gave no value. The 10 chances that a precursor reacts at a collision were 4.2 decades off, too high in 8, which misses, and is no better than guessing one value for all (rev-vdW-DF2 was 4.0 decades off, too high in 8, and misses). About half of those references are our estimates from the dose that saturates a face, whereas the calculation is for its best site. The 12 chances that H₂ or CH₄ reacts at a collision with a metal were 1.6 decades off, too high in 12, which passes (rev-vdW-DF2 was 1.0 decades off, too high in 10, and passes). The 43 full layers' densities were 27% off, which misses. On metals the outcome was right for 42 of 43 molecules that react on heating, and 18 of 27 that leave whole, which misses. Another 5 of its slowest cases hadn't ended. No rate was checked for a precursor of Mo, Ru or Hf, on a native oxide, or for any precursor on a layer.", "In r²SCAN+rVV10, 39 bound states moved by 0.02 eV on average (1% of the binding), and by 0.2 eV at most. The tops of 34 fastest reactions moved by 0.11 eV (11% of the barrier): four were lower by 0.1 to 0.5 eV, and three were higher, the worst by 0.8 and 1.2 eV. Once a slower reaction's top fell by 0.5 eV, which made it the fastest. Both searches share their potentials and their rules for sites, so they can miss the same path.", "Outside the rates, energies are electronic ones, extrapolated to no smearing, with no zero-point, thermal or entropy terms and no spin–orbit coupling. They hold for this slab and coverage, and the slab's size wasn't varied for this case.", "The face is one ideal slab, without steps, defects or impurities other than any that its description names, and it carries one such molecule in each cell.", "These are calculated steps on ideal slabs, and no forecast of whether or where a film grows, even where the methods agree. A rule that we built on such steps called 22 of 50 published cases of selective deposition rightly (44%), where always saying “no selectivity” gets 25."], "doubts": ["Some of these results are doubtful; see the notes after them."], "binding": {"value": {"quantity": "adsorption energy, which is negative where it binds. With its sign turned it's the barrier to desorption, if none lies in the way of adsorption", "eV": {"r²SCAN+rVV10": -8.27, "optB88-vdW": -6.72, "rev-vdW-DF2": -7.0, "RPBE": -4.53, "r²SCAN+rVV10 on a finer k-mesh": -8.26}, "agreement": "The slab's 3 methods with dispersion agree on the sign, and span 1.55 eV, or 19% of r²SCAN+rVV10's value. RPBE, without dispersion, has the same sign as r²SCAN+rVV10."}, "relaxed_poses_above_the_lowest_in_r²SCAN+rVV10_eV": "0.00, 0.24 (it reacted), 0.57, 0.57, 0.68, 0.70. These are the relaxations' own energies, before any search for a lower magnetic state.", "held_by": "12 bonds between its C and the face's Ta, 4 bonds between its Ru and the face's Ta and 6 bonds between its O and the face's Ta", "shortest_distances_Å": {"its C to the face's Ta": 2.15, "its Ru to the face's Ta": 2.83, "its O to the face's Ta": 2.24}, "its_most_stretched_bond": "Ru–C, by 75%", "states": {"the surface alone": {"bonded_neighbours_Å": {"Ta52": "10 Ta at 2.78 to 3.29", "Ta53": "10 Ta at 2.78 to 3.30"}, "bader_charges_e": {"Ta52": -0.13, "Ta53": -0.13}, "work_function_eV": 4.98, "d_band_centres_from_the_fermi_level_eV": {"Ta52": 0.65, "Ta53": 0.65}, "dipole_e_Å": 0.04}, "the free molecule": {"bonded_neighbours_Å": {"Ru65": "C78 1.91, C76 1.91, C80 1.91, C67 2.08, C66 2.24, C69 2.24, C68 2.24", "C76": "O77 1.14, Ru65 1.91", "C78": "O79 1.14, Ru65 1.91"}, "bader_charges_e": {"Ru65": 0.9, "C76": 1.01, "C78": 1.01}, "homo_lumo_gap_eV": {"r²SCAN+rVV10": 5.03}}, "the bound molecule": {"bonded_neighbours_Å": {"Ta52": "C76 2.15, 10 Ta at 2.74 to 3.50, Ru65 2.83", "Ta53": "C78 2.15, 10 Ta at 2.74 to 3.50, Ru65 2.83", "Ru65": "C80 1.90, C78 2.01, C76 2.01, C69 2.25, Ta53 2.83, Ta52 2.83, Ta49 2.87, Ta56 3.37", "C76": "O77 1.40, Ru65 2.01, Ta52 2.15, Ta49 2.21, Ta64 2.34", "C78": "O79 1.40, Ru65 2.01, Ta53 2.15, Ta49 2.21, Ta54 2.34"}, "bader_charges_e": {"Ta52": 0.39, "Ta53": 0.4, "Ru65": 0.39, "C76": -0.41, "C78": -0.41, "sum over the atoms from the gas": -4.31}, "work_function_eV": 4.53, "dipole_e_Å": 0.33}}, "vibrations": {"method": "r²SCAN+rVV10, harmonic, with imaginary wavenumbers written as negative", "moving_atoms": "C7H6O3Ru", "zero_point_energy_less_the_reactants_eV": -0.22, "wavenumbers_per_cm": [3132, 3057, 2962, 2910, 2652, 2627, 2027, 1444, 1387, 1335, 1274, 1266, 1099, 1063, 1059, 1036, 970, 910, 908, 895, 804, 699, 688, 626, 615, 584, 564, 543, 514, 500, 478, 460, 449, 396, 390, 384, 378, 370, 356, 345, 306, 255, 248, 210, 200, 174, 141, 103, 83, 56, 50]}, "positions_Å": "Ta49 3.78 5.40 12.83; Ta50 2.78 8.13 12.93; Ta52 4.70 2.60 12.85; Ta53 6.72 5.47 12.85; Ta54 5.72 8.08 12.96; Ta55 8.60 0.08 12.94; Ta56 7.55 2.73 13.07; Ta57 9.53 5.32 13.01; Ta60 10.42 2.61 12.92; Ta61 0.87 5.43 12.93; Ta64 1.90 2.68 12.96; Ru65 5.30 4.32 15.01; C66 9.07 3.26 14.81; C67 7.85 2.58 15.32; C68 7.64 1.19 14.87; C69 6.91 3.25 16.18; H70 9.20 4.24 15.31; H71 9.98 2.63 15.05; H72 6.78 0.74 15.38; H73 8.55 0.56 15.08; H74 6.32 2.58 16.81; H75 7.34 4.07 16.76; C76 3.53 3.74 14.26; O77 2.31 4.42 14.32; C78 5.26 6.19 14.26; O79 4.21 7.11 14.32; C80 4.51 4.88 16.65; O81 3.96 5.27 17.57"}, "reactions": [{"sort": "scission of one of its C–H bonds", "equation": "Ru(tmm)(CO)₃ → C₇H₅O₃Ru* + H*, by C–H scission", "reacting_bonds": {"where_the_path's_search_began": "at a C bonded to one C, two H and one Ru, with the molecule's H brought to a Ta atom bonded to ten Ta, and its C to a Ta atom bonded to ten Ta", "bonds_to_break": ["C66–H71"], "pairs_that_the_search_drew_together": ["H71–Ta60", "C66–Ta56"]}, "outcome": "One saddle was found on the path.", "values": [{"quantity": "barrier, from the bound molecule to the highest saddle", "eV": {"r²SCAN+rVV10": 0.55, "optB88-vdW": 0.64, "rev-vdW-DF2": 0.57, "RPBE": 0.64, "r²SCAN+rVV10 on a finer k-mesh": 0.55}, "agreement": "The slab's 3 methods with dispersion span 0.09 eV, or 16% of r²SCAN+rVV10's value."}, {"quantity": "energy of the highest saddle, from the reactants apart", "eV": {"r²SCAN+rVV10": -7.72, "optB88-vdW": -6.08, "rev-vdW-DF2": -6.43, "RPBE": -3.89, "r²SCAN+rVV10 on a finer k-mesh": -7.71}, "agreement": "The slab's 3 methods with dispersion agree on the sign, and span 1.64 eV, or 21% of r²SCAN+rVV10's value. RPBE, without dispersion, has the same sign as r²SCAN+rVV10."}, {"quantity": "reaction energy with all the products on the surface, from the reactants apart", "eV": {"r²SCAN+rVV10": -9.0, "optB88-vdW": -7.3, "rev-vdW-DF2": -7.6, "RPBE": -5.08, "r²SCAN+rVV10 on a finer k-mesh": -8.99}, "agreement": "The slab's 3 methods with dispersion agree on the sign, and span 1.70 eV, or 19% of r²SCAN+rVV10's value. RPBE, without dispersion, has the same sign as r²SCAN+rVV10."}], "states": [{"state": "the path's start", "is": "a minimum", "energy_eV": -8.27, "lengths_Å": {"C66–H71": 1.13, "H71–Ta60": 2.2, "C66–Ta56": 2.37}, "bonded_neighbours_Å": {"Ta56": "C67 2.28, C66 2.37, C68 2.37, 10 Ta at 2.86 to 3.42, Ru65 3.37", "Ta60": "H71 2.20, C66 2.43, 10 Ta at 2.78 to 3.37", "C66": "H70 1.10, H71 1.13, C67 1.48, Ta56 2.37, Ta60 2.43", "H71": "C66 1.13, Ta60 2.20"}, "bader_charges_e": {"Ta56": 0.53, "Ta60": 0.19, "C66": -0.48, "H71": -0.02, "sum over the atoms from the gas": -4.31}, "work_function_eV": 4.53, "dipole_e_Å": 0.33, "other_bonds_since_the_reactants": "Ta49–Ru65, Ta49–C76, Ta49–O77, Ta49–C78, Ta49–O79, Ta50–O79, Ta51–C68, Ta52–Ru65 and 14 more formed, and Ru65–C66, Ru65–C67 and Ru65–C68 parted"}, {"state": "the saddle", "is": "a saddle", "energy_eV": -7.72, "lengths_Å": {"C66–H71": 1.5, "H71–Ta60": 1.99, "C66–Ta56": 2.29}, "imaginary_wavenumber_per_cm": 1142, "bonded_neighbours_Å": {"Ta56": "C67 2.27, C66 2.29, C68 2.45, 10 Ta at 2.83 to 3.40, Ru65 3.28", "Ta60": "H71 1.99, C66 2.15, 10 Ta at 2.87 to 3.36", "C66": "H70 1.11, C67 1.43, Ta60 2.15, Ta56 2.29", "H71": "Ta60 1.99"}, "bader_charges_e": {"Ta56": 0.55, "Ta60": 0.36, "C66": -0.64, "H71": -0.22, "sum over the atoms from the gas": -4.64}, "work_function_eV": 4.57, "dipole_e_Å": 0.3, "other_bonds_since_the_reactants": "Ta49–Ru65, Ta49–C76, Ta49–O77, Ta49–C78, Ta49–O79, Ta50–O79, Ta51–C68, Ta52–Ru65 and 13 more formed, and Ru65–C66, Ru65–C67 and Ru65–C68 parted"}, {"state": "the path's end", "is": "a minimum", "energy_eV": -9.0, "lengths_Å": {"C66–H71": 2.91, "H71–Ta60": 2.01, "C66–Ta56": 2.31}, "bonded_neighbours_Å": {"Ta56": "C66 2.31, C67 2.32, C68 2.35, 10 Ta at 2.82 to 3.37", "Ta60": "H71 2.01, C66 2.24, 10 Ta at 2.81 to 3.32", "C66": "H70 1.14, C67 1.45, Ta60 2.24, Ta56 2.31, Ta57 2.37", "H71": "Ta59 1.95, Ta60 2.01, Ta55 2.03"}, "bader_charges_e": {"Ta56": 0.55, "Ta60": 0.57, "C66": -0.79, "H71": -0.61, "sum over the atoms from the gas": -5.16}, "work_function_eV": 4.68, "dipole_e_Å": 0.23, "other_bonds_since_the_reactants": "Ta49–Ru65, Ta49–C76, Ta49–O77, Ta49–C78, Ta49–O79, Ta50–O79, Ta52–Ru65, Ta52–C76 and 15 more formed, and Ru65–C66, Ru65–C67 and Ru65–C68 parted"}], "vibrations_at_its_top": {"method": "r²SCAN+rVV10, harmonic, with imaginary wavenumbers written as negative", "moving_atoms": "C7H6O3Ru", "zero_point_energy_less_the_reactants_eV": -0.39, "wavenumbers_per_cm": [3130, 3052, 2864, 2843, 2503, 2029, 1436, 1386, 1345, 1336, 1249, 1105, 1075, 1052, 1012, 920, 916, 908, 852, 847, 705, 671, 624, 614, 575, 569, 547, 514, 511, 477, 451, 434, 430, 396, 390, 378, 355, 347, 335, 328, 254, 248, 240, 179, 172, 154, 142, 108, 54, 49, -1143]}, "positions_Å": {"the saddle": "Ta49 3.78 5.39 12.85; Ta50 2.80 8.10 12.91; Ta51 5.76 -0.02 12.98; Ta52 4.67 2.58 12.85; Ta53 6.73 5.46 12.86; Ta54 5.72 8.05 12.97; Ta55 8.58 -0.03 12.89; Ta56 7.50 2.74 13.05; Ta60 10.41 2.71 13.04; Ta61 12.31 5.41 12.93; Ta64 13.32 2.67 12.99; Ru65 5.35 4.27 15.00; C66 9.06 2.55 14.71; C67 7.78 2.21 15.25; C68 7.30 0.93 14.69; C69 6.96 3.04 16.11; H70 9.71 3.27 15.27; H71 9.89 1.34 14.40; H72 6.37 0.58 15.19; H73 8.09 0.15 14.94; H74 6.34 2.47 16.80; H75 7.52 3.83 16.63; C76 3.55 3.73 14.28; O77 2.33 4.42 14.35; C78 5.28 6.15 14.28; O79 4.23 7.08 14.34; C80 4.63 4.78 16.68; O81 4.12 5.15 17.64", "the path's end": "Ta49 3.78 5.41 12.83; Ta50 2.79 8.14 12.93; Ta52 4.69 2.60 12.86; Ta53 6.72 5.47 12.86; Ta54 5.73 8.08 12.96; Ta55 8.57 0.10 13.00; Ta56 7.51 2.71 13.01; Ta57 9.53 5.33 13.03; Ta59 11.48 -0.04 12.87; Ta60 10.42 2.67 12.97; Ta61 12.28 5.41 12.92; Ta64 13.33 2.66 12.96; Ru65 5.29 4.34 15.02; C66 9.04 3.54 14.51; C67 8.01 2.85 15.26; C68 7.76 1.42 14.96; C69 7.08 3.56 16.13; H70 9.11 4.58 14.97; H71 10.18 0.92 13.94; H72 6.89 1.05 15.51; H73 8.64 0.78 15.20; H74 6.67 2.94 16.93; H75 7.48 4.49 16.53; C76 3.51 3.75 14.25; O77 2.28 4.41 14.31; C78 5.25 6.19 14.27; O79 4.21 7.12 14.32; C80 4.51 4.88 16.67; O81 3.98 5.26 17.61"}}], "other_sorts_that_were_searched": [{"sort": "scission of its Ru–CO bond", "equation": "Ru(tmm)(CO)₃ → Ru(tmm)(CO)₂* + CO*", "outcome": "Its path starts from a molecule that has already opened or lost a ligand, so it gives no barrier for the whole molecule."}, {"sort": "scission of its Ru–tmm bond", "equation": "Ru(tmm)(CO)₃ → Ru(CO)₃* + tmm*", "outcome": "The potential ranked it behind those above, so DFT didn't follow it."}], "rates": {"about": "Rates are by transition-state theory, from each named method's energies on r²SCAN+rVV10's structures, with a value for each temperature. The spread is the range of the methods' logarithms. rev-vdW-DF2 and optB88-vdW are close kin, so their agreement shows little. Gases are ideal, with their translation, rigid rotation, symmetry number and spin. Calculated vibrations are r²SCAN+rVV10's harmonic ones, of the whole molecule and of the surface's light atoms that it engages. A small imaginary one counts as real, and any under 50 cm⁻¹ is raised to that. Every site is taken to cover 0.2 nm², to match the calculated one, to ignore its neighbours and to trap each molecule that strikes it while it's empty. Desorption follows from that by detailed balance. “At once” marks a constant over kT/h, about 10¹³ s⁻¹, where this theory fails and no spread is given. A reaction's rate is how fast an unreacted site is converted for good, if that were its only reaction. A product can fall back until its by-product leaves, or until a further step uses it up, which is assumed to take a second. Only the time that a site spends unreacted is counted, so a rate can exceed that step's. An H atom that splits off an arriving molecule on a metal is assumed not to return. The rate includes the wait for a molecule, so it can't exceed the collisions, and methods that all reach that limit may still differ on the barrier. Tunnelling, other conformers and a weakly bound molecule's free gliding are left out, so the spread isn't the whole error. These are single steps on an ideal face, and not rates of growth.", "celsius": [150, 250, 350, 450], "gas_pressure_Pa": 10, "log10_collisions_with_a_site_per_second": [4.2, 4.2, 4.1, 4.1], "the_whole_molecule": {"vibrations": "calculated", "entropy_of_adsorption_J_per_mol_K_at_250_C_and_1_bar": -237, "desorption": {"log10_prefactor_per_second_at_250_C": 20.3, "arrhenius_activation_energy_eV_at_250_C": {"r²SCAN+rVV10": 8.42, "rev-vdW-DF2": 7.15, "optB88-vdW": 6.87}, "log10_rate_constant_per_second": {"r²SCAN+rVV10": [-80.0, -60.8, -47.8, -38.4], "rev-vdW-DF2": [-64.9, -48.6, -37.5, -29.6], "optB88-vdW": [-61.6, -45.9, -35.3, -27.7], "spread": [18.4, 14.9, 12.5, 10.7]}}, "log10_share_of_sites_taken_if_it_did_not_react": {"r²SCAN+rVV10": [0.0, 0.0, 0.0, 0.0], "rev-vdW-DF2": [0.0, 0.0, 0.0, 0.0], "optB88-vdW": [0.0, 0.0, 0.0, 0.0], "spread": [0.0, 0.0, 0.0, 0.0]}}, "reactions": [{"equation": "Ru(tmm)(CO)₃ → C₇H₅O₃Ru* + H*, by C–H scission", "vibrations": "calculated", "over_its_transition_state_from_the_bound_molecule": {"log10_prefactor_per_second_at_250_C": 13.2, "arrhenius_activation_energy_eV_at_250_C": {"r²SCAN+rVV10": 0.41, "rev-vdW-DF2": 0.44, "optB88-vdW": 0.5}, "log10_rate_constant_per_second": {"r²SCAN+rVV10": [8.3, 9.3, 9.9, 10.4], "rev-vdW-DF2": [8.0, 9.0, 9.7, 10.2], "optB88-vdW": [7.2, 8.4, 9.1, 9.7], "spread": [1.1, 0.9, 0.8, 0.7]}}, "log10_reverse_rate_constant_per_second": {"r²SCAN+rVV10": [-1.0, 1.8, 3.7, 5.0], "rev-vdW-DF2": [0.2, 2.7, 4.5, 5.7], "optB88-vdW": [-0.4, 2.3, 4.1, 5.4], "spread": [1.2, 0.9, 0.8, 0.7]}, "log10_chance_that_a_colliding_molecule_reacts_before_it_leaves": {"r²SCAN+rVV10": [0.0, 0.0, 0.0, 0.0], "rev-vdW-DF2": [0.0, 0.0, 0.0, 0.0], "optB88-vdW": [0.0, 0.0, 0.0, 0.0], "spread": [0.0, 0.0, 0.0, 0.0]}, "log10_rate_per_site_per_second": {"r²SCAN+rVV10": [4.2, 4.2, 4.1, 4.1], "rev-vdW-DF2": [4.2, 4.2, 4.1, 4.1], "optB88-vdW": [4.2, 4.2, 4.1, 4.1], "spread": [0.0, 0.0, 0.0, 0.0]}}]}, "notes_on_the_results": {"doubts": ["The bound molecule has a bond far longer than in the gas (Ru–C, by 75%), so it's only loosely called whole. Its binding, and the barriers that count from it, are those of a molecule that has already opened or partly come apart.", "No result was reached for scission of its Ru–CO bond, which might be fast."]}, "run_times": ["placing of the adsorbate's starts, by geometry alone: 3 s on 4 vCPUs (AMD EPYC).", "relaxations with a learned potential, and not DFT, 2 runs (81 atoms): 1 to 31 s each on one shared H100.", "anneals by molecular dynamics, and relaxations with a learned potential, and not DFT, 4 runs (81 atoms): 35 to 61 s each on one shared H100.", "search for poses with the learned potential PET-MAD-S 1.6.0 and D3 (81 atoms): 801 s on 16 vCPUs (AMD EPYC).", "r²SCAN+rVV10 relaxation, with the learned potential PET-MAD choosing the steps, 10 runs (64 to 81 atoms): 349 to 3,029 s each on 16 vCPUs (AMD EPYC, Intel Xeon).", "r²SCAN+rVV10 single point, with a search for lower electronic states, 4 runs (64 to 81 atoms): 3,032 to 6,741 s each on 16 vCPUs (Intel Xeon).", "r²SCAN+rVV10 relaxation of a molecule in the DFT code, with the learned potential PET-MAD choosing the steps (17 atoms): 42 s on 8 vCPUs (AMD EPYC).", "r²SCAN+rVV10 single point of a molecule in the DFT code, with a search for lower electronic states, 2 runs (17 atoms): 45 to 130 s each on 8 vCPUs (AMD EPYC, Intel Xeon).", "a run of the DFT code that needed more memory, 18 runs (81 atoms): 926 to 7,650 s each on 16 vCPUs (AMD EPYC, Intel Xeon).", "r²SCAN+rVV10 single point, with a search for lower electronic states, 10 runs (81 atoms): 851 to 2,913 s each on 32 vCPUs (AMD EPYC, Intel Xeon).", "search for the step's paths with the learned potential PET-MAD and D3(BJ), 3 runs (81 atoms): 2,323 to 4,538 s each on 16 vCPUs (AMD EPYC, Intel Xeon).", "r²SCAN+rVV10 search for saddles and their ends in the DFT code, with the learned potential PET-MAD choosing the steps, 2 runs (81 atoms): 2,672 to 4,013 s each on 32 vCPUs (AMD EPYC).", "rev-vdW-DF2 single point of a molecule in the DFT code, with a search for lower electronic states (17 atoms): 36 s on 8 vCPUs (AMD EPYC).", "optB88-vdW single point of a molecule in the DFT code, with a search for lower electronic states (17 atoms): 38 s on 8 vCPUs (AMD EPYC).", "RPBE single point of a molecule in the DFT code, with a search for lower electronic states (17 atoms): 17 s on 8 vCPUs (AMD EPYC).", "rev-vdW-DF2 single point, with a search for lower electronic states, 2 runs (64 to 81 atoms): 1,862 to 3,442 s each on 16 vCPUs (Intel Xeon).", "optB88-vdW single point, with a search for lower electronic states, 2 runs (64 to 81 atoms): 1,219 to 1,571 s each on 16 vCPUs (AMD EPYC, Intel Xeon).", "RPBE single point, with a search for lower electronic states, 2 runs (64 to 81 atoms): 1,144 to 1,473 s each on 16 vCPUs (AMD EPYC).", "r²SCAN+rVV10 single point, with a search for lower electronic states, 3 runs (64 to 81 atoms): 3,045 to 5,872 s each on 60 vCPUs (Intel Xeon).", "rev-vdW-DF2 single points on 3 structures in the DFT code, with a search for lower electronic states (81 atoms): 5,199 s on 16 vCPUs (Intel Xeon).", "optB88-vdW single points on 3 structures in the DFT code, with a search for lower electronic states, 2 runs (81 atoms): 1,213 to 2,443 s each on 32 vCPUs (AMD EPYC, Intel Xeon).", "RPBE single points on 3 structures in the DFT code, with a search for lower electronic states, 2 runs (81 atoms): 3,296 to 8,866 s each on 16 vCPUs (AMD EPYC, Intel Xeon).", "r²SCAN+rVV10 single points on 3 structures in the DFT code, with a search for lower electronic states, 3 runs (81 atoms): 5,550 to 12,780 s each on 60 vCPUs (Intel Xeon).", "rev-vdW-DF2 single points on 3 structures in the DFT code, with a search for lower electronic states, 2 runs (81 atoms): 1,190 to 1,752 s each on 32 vCPUs (AMD EPYC).", "r²SCAN+rVV10 search for saddles and their ends in the DFT code, with the learned potential PET-MAD choosing the steps (81 atoms): 2,332 s on 16 vCPUs (AMD EPYC).", "rev-vdW-DF2 single point, with a search for lower electronic states (81 atoms): 1,319 s on 32 vCPUs (Intel Xeon).", "RPBE single point, with a search for lower electronic states (81 atoms): 721 s on 32 vCPUs (AMD EPYC).", "optB88-vdW single points on 3 structures in the DFT code, with a search for lower electronic states (81 atoms): 3,113 s on 16 vCPUs (AMD EPYC).", "RPBE single points on 3 structures in the DFT code, with a search for lower electronic states (81 atoms): 1,480 s on 32 vCPUs (AMD EPYC).", "r²SCAN+rVV10 force constants by finite differences in the DFT code, 6 runs (81 atoms): 5,173 to 9,841 s each on 16 vCPUs (AMD EPYC, Intel Xeon).", "r²SCAN+rVV10 force constants by finite differences in the DFT code (17 atoms): 810 s on 8 vCPUs (AMD EPYC).", "optB88-vdW single point, with a search for lower electronic states (81 atoms): 937 s on 32 vCPUs (Intel Xeon)."]}